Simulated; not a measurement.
{"formula": "CaLa4Mg", "space_group": "P4/mmm", "property": "relaxed structure and formation energy", "method": {"name": "r²SCAN", "program": "dft", "known_error": "On alloys and other crystals with few anions or none in our tests, it missed measured formation enthalpies by 0.05 eV per atom and volumes by 1.5% on average. Its competing phases and elements may have used any of our builds. Put on one zero, their energies agreed within 0.13 meV per atom in nine of ten, but about one magnetic run in fifty ended in another state."}, "notes": ["The hull is built from a list of measured and predicted phases of these elements, in the same method. Most of those were relaxed by a learned potential and then loosely by DFT, which in a few left the potential's cell as it was.", "The states at the Fermi level are averaged over about 0.1 eV.", "A label such as La1 counts that element's sites, in the structure's order.", "The formation energy is relative to fcc Ca, double hcp La and hcp Mg.", "Our list of phases has no other structure of this formula, so none was compared."], "caution": "Some of these results are doubtful; see the notes after them.", "structure": {"cell": {"a": 3.837, "c": 15.113}, "sites": [["Ca", "1a", 0, 0, 0], ["La", "2g", 0, 0, 0.356], ["La", "2h", 0.5, 0.5, 0.1897], ["Mg", "1d", 0.5, 0.5, 0.5]], "relaxed_in": "r²SCAN", "before_relaxation": {"source": "a calculated one from the Alexandria database", "space_group": "P4/mmm", "cell": {"a": 3.788, "c": 15.061}, "sites": [["Ca", "1a", 0, 0, 0], ["La", "2g", 0, 0, 0.3535], ["La", "2h", 0.5, 0.5, 0.1874], ["Mg", "1d", 0.5, 0.5, 0.5]]}}, "values": {"formation_energy_eV_per_atom": -0.022, "energy_above_hull_meV_per_atom": 32, "cohesive_energy_eV_per_atom": 3.27, "band_gap_eV": 0.0, "states_at_fermi_level_per_eV_per_atom": 0.99, "unenhanced_sommerfeld_coefficient_mJ_per_K2_per_mol_of_atoms": 2.34, "density_g_per_cm3": 4.63, "volume_Å3_per_atom": 37.08, "magnetic_order": "antiferromagnetic", "kind_of_order_is_decided_in_this_method": true, "net_moment_μB_per_formula_unit": 0.0, "dimensions_of_bonding": 3, "is_polar": false, "nearest_neighbours_Å": {"La–Mg": 3.48, "La–La": 3.7, "Ca–Ca": 3.84}, "neighbours": {"Ca": "4 Ca at 3.84 Å and 8 La at 3.95 Å [cuboctahedron]", "La1": "4 Mg at 3.48 Å and 8 La (4 at 3.70 and 4 at 3.84 Å)", "La2": "8 La (4 at 3.70 and 4 at 3.84 Å) and 4 Ca at 3.95 Å [cuboctahedron]", "Mg": "8 La at 3.48 Å"}, "shortest_distances_of_other_pairs_Å": {"Mg–Mg": 3.84}, "lowest_mixture_of_other_formulas": [{"formula": "La4Mg", "space_group": "I4/mmm", "share_of_atoms": 0.833, "formation_energy_eV_per_atom": -0.065, "structure_is_from": "the Materials Project"}, {"formula": "Ca", "share_of_atoms": 0.167}], "energy_above_that_mixture_meV_per_atom": 32}, "notes_on_the_results": {"notes": ["DFT reaches this structure both by itself and after a learned potential has taken the relaxation's first steps. No distortion of lower symmetry was looked for, except any that an order of spins or orbitals brings, so the crystal may be unstable against one.", "DFT often gives a metal weak moments that the real one lacks, so this one's may not be real.", "In its magnetic order, a distortion shifts atoms by up to 0.01 Å, which is averaged out in the structure that is given."]}, "run_times": {"relaxation_and_ground_state": ["The learned potential PET-MAD, first guess at the structure, which DFT may not use (6 atoms): 13 s on 4 vCPUs (AMD EPYC).", "r²SCAN single point, 16 runs: from 10 s (6 atoms, 200 k-points, light settings) to 67 s (6 atoms, 200 k-points, spin-polarised, light settings) on 4 vCPUs (AMD EPYC), summing to 9.9 min.", "r²SCAN single point, 7 runs (12 atoms, spin-polarised, light settings): from 13 s (100 k-points) to 30 s (128 k-points) on 16 vCPUs (AMD EPYC), summing to 2.6 min.", "r²SCAN relaxation, 5 runs (spin-polarised): from 13 s (6 atoms, 196 k-points, 2 steps) to 58 s (12 atoms, 200 k-points, 4 steps) on 16 vCPUs (AMD EPYC), summing to 3.0 min.", "r²SCAN relaxation (6 atoms, 64 k-points, spin-polarised, 4 steps): 52 s on 4 vCPUs (AMD EPYC).", "r²SCAN single point with band energies (12 atoms, 200 k-points, bands at 148 k-points, spin-polarised): 93 s on 16 vCPUs (AMD EPYC).", "Together these used 2.6 vCPU-hours."]}}